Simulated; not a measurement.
{"formula": "TlNdS2", "space_group": "R-3m", "property": "relaxed structure and formation energy", "method": {"name": "r²SCAN+rVV10", "program": "our DFT code", "known_error": "On compounds with a large volume per atom in our tests, it missed measured formation enthalpies by 0.06 eV per atom and volumes by 1.7% on average. Its competing phases and elements may have used any of our builds. Put on one zero, their energies agreed within 0.13 meV per atom in nine of ten, but about one magnetic run in fifty ended in another state."}, "notes": ["A learned potential took the relaxation's first steps, and DFT finished it. No distortion of lower symmetry was looked for, except any that an order of spins or orbitals brings, so the crystal may be unstable against one.", "The values with spin–orbit coupling rest on a further run, with no atom moved. All the others leave it out. In our tests on six compounds, our DFT code and VASP differed by 0.01 eV per atom on average in the coupling's effect on the formation energy.", "The hull is built from a list of measured and predicted phases of these elements, in the same method. Most of those were relaxed by a learned potential and then loosely by DFT, which in a few left the potential's cell as it was.", "Our list of phases has no other structure of this formula, so none was compared.", "Nd is calculated as trivalent, with its 4f electrons held in the core, so their moment and levels are left out. Its PAW file is pslibrary's, regenerated with an added f projector that was set by agreement with VASP.", "Holding 4f in the core leaves false steps in formation energy from one lanthanide to the next. The energy above the hull mostly cancels these steps. A frozen 4f shell overstates the lanthanides' contraction. In our r²SCAN tests against measured cells, insulators' volumes were typically 2% too large with Pr or Nd and 1 to 2% too small with Dy to Tm, against 0.5% too large with Y, La or Lu.", "The gap in r²SCAN+rVV10 is typically 20 to 30% too narrow, by our tests.", "Its values with spin–orbit coupling are our DFT code's without it, plus the changes that VASP finds in r²SCAN, since our DFT code can't add it with our PAW files that hold 4f electrons in the core."], "structure": {"cell": {"a": 4.145, "c": 22.288}, "sites": [["Tl", "3a", 0, 0, 0], ["Nd", "3b", 0, 0, 0.5], ["S", "6c", 0, 0, 0.2358]], "relaxed_in": "r²SCAN+rVV10", "before_relaxation": {"source": "a calculated one from the Materials Project", "space_group": "R-3m", "cell": {"a": 4.172, "c": 22.432}, "sites": [["Tl", "3a", 0, 0, 0], ["Nd", "3b", 0, 0, 0.5], ["S", "6c", 0, 0, 0.235]]}}, "values": {"formation_energy_eV_per_atom": -1.681, "energy_above_hull_meV_per_atom": 0, "band_gap_eV": 1.74, "gap_is_direct": false, "least_direct_gap_eV": 2.5, "density_g_per_cm3": 6.2, "volume_Å3_per_atom": 27.63, "magnetic_order_without_4f_moments": "none", "formation_energy_with_spin_orbit_eV_per_atom": -1.646, "band_gap_with_spin_orbit_eV": 1.73, "least_direct_gap_with_spin_orbit_eV": 2.48, "dimensions_of_bonding": 3, "is_polar": false, "nearest_neighbours_Å": {"Nd–S": 2.85, "Tl–S": 3.23}, "neighbours": {"Tl": "6 S at 3.23 Å [TlS₆ octahedron, angles 80 to 100°]", "Nd": "6 S at 2.85 Å [NdS₆ octahedron, angles 87 to 93°]", "S": "3 Nd at 2.85 Å and 3 Tl at 3.23 Å"}, "lowest_mixture_of_other_formulas": [{"formula": "Tl3NdS3", "space_group": "P2_1/m", "share_of_atoms": 0.583, "formation_energy_eV_per_atom": -1.14, "structure_is_from": "Alexandria"}, {"formula": "Nd2S3", "space_group": "Pnma", "share_of_atoms": 0.417, "formation_energy_eV_per_atom": -2.419, "structure_is_from": "the Materials Project"}], "energy_above_that_mixture_meV_per_atom": -9}, "notes_on_the_results": {"notes": ["Through its 6 S, Tl shares edges with 6 Tl and 6 Nd, and corners with 6 Nd. Through its 6 S, Nd shares edges with 6 Tl and 6 Nd, and corners with 6 Tl.", "The formation energy is relative to hcp Tl, double hcp Nd and orthorhombic S₈.", "The relaxed crystal is itself among the listed phases, one from the Materials Project, and the Materials Project or the COD lists a sample in its space group.", "No moments survive from a start with parallel spins.", "The band gap is indirect, from the zone-boundary point k = (0, 0, 1.5) to the zone-boundary point k = (0, 0.5, 1). The least direct gap lies at the zone-boundary point k = (0.5, 0, 0.5). Here k is in the reciprocal axes of the conventional cell.", "In VASP's r²SCAN, the gap with spin–orbit coupling is 1.79 eV, against 1.80 eV without it."]}, "run_times": {"relaxation_and_ground_state": ["The learned potential PET-OMat, first guess at the structure, which DFT may not use (4 atoms): 7 s on 4 vCPUs (Intel Xeon).", "Our DFT code, r²SCAN+rVV10 single point (4 atoms, 100 k-points, spin-polarised): 5 s on 4 vCPUs (AMD EPYC).", "Our DFT code, r²SCAN+rVV10 relaxation, 2 runs (4 atoms): 8 s (100 k-points, 5 steps) and 9 s (392 k-points, 2 steps) on 4 vCPUs (AMD EPYC).", "Our DFT code, r²SCAN+rVV10 single point with band energies, 2 runs (4 atoms, 100 k-points): 5 s (bands at 42 k-points) and 7 s (bands at 68 k-points) on 4 vCPUs (AMD EPYC)."]}}